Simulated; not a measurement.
{"formula": "Ba5Bi2O2", "space_group": "P4/mmm", "property": "relaxed structure and formation energy", "method": {"name": "r²SCAN+rVV10", "program": "our DFT code", "known_error": "On compounds with a large volume per atom in our tests, it missed measured formation enthalpies by 0.06 eV per atom and volumes by 1.7% on average."}, "notes": ["A learned potential took the relaxation's first steps, and DFT finished it. No distortion of lower symmetry was looked for, except any that an order of spins or orbitals brings, so the crystal may be unstable against one.", "The values with spin–orbit coupling rest on a further run, with no atom moved. All the others leave it out. In our tests on six compounds, our DFT code and VASP differed by 0.01 eV per atom on average in the coupling's effect on the formation energy.", "The hull is built from a list of measured and predicted phases of these elements, in the same method. Most of those were relaxed by a learned potential and then loosely by DFT, which in a few left the potential's cell as it was.", "Without spin–orbit coupling, which lowers free atoms of Tl, Pb, Bi and Po, the cohesive energy is too high.", "A label such as Ba1 counts that element's sites, in the structure's order.", "The formation energy is relative to bcc Ba, rhombohedral Bi and O₂ molecules.", "Our list of phases has no other structure of this formula, so none was compared.", "Without spin–orbit coupling, the gap in r²SCAN+rVV10 of a compound of Pb, Bi or Po can be far wider than the real one, as it is in PbTe and Bi₂Te₃.", "With spin–orbit coupling a gap in r²SCAN+rVV10 is usually too narrow, so it needn't be nearer the real one than the gap without."], "caution": "Some of these results are doubtful; see the notes after them.", "values": {"formation_energy_eV_per_atom": -1.932, "energy_above_hull_meV_per_atom": 42, "cohesive_energy_eV_per_atom": 4.37, "band_gap_eV": 0.48, "gap_is_direct": true, "least_direct_gap_eV": 0.48, "density_g_per_cm3": 6.19, "volume_Å3_per_atom": 33.87, "magnetic_order": "none", "formation_energy_with_spin_orbit_eV_per_atom": -1.921, "band_gap_with_spin_orbit_eV": 0.0, "dimensions_of_bonding": 3, "is_polar": false, "nearest_neighbours_Å": {"Ba–O": 2.55, "Ba–Bi": 3.55}, "neighbours": {"Ba1": "2 O at 2.55 Å (180° apart) and 4 Bi at 3.79 Å", "Ba2": "2 O at 2.71 Å (162° apart), 4 Bi (2 at 3.55 and 2 at 4.00 Å) and 6 Ba (4 at 3.79 and 2 at 4.00 Å)", "Bi1": "12 Ba (4 at 3.79 and 8 at 4.00 Å)", "Bi2": "8 Ba at 3.55 Å [distorted cube]", "O": "5 Ba (1 at 2.55 and 4 at 2.71 Å) [OBa₅ square pyramid]"}, "lowest_mixture_of_other_formulas": [{"formula": "Ba4Bi2O", "space_group": "I4mm", "share_of_atoms": 0.778, "formation_energy_eV_per_atom": -1.729, "structure_is_from": "the Materials Project"}, {"formula": "BaO", "space_group": "Fm-3m", "share_of_atoms": 0.222, "formation_energy_eV_per_atom": -2.831, "structure_is_from": "the Materials Project"}], "energy_above_that_mixture_meV_per_atom": 42}, "structure": {"cell": {"a": 5.362, "c": 10.604}, "sites": [["Ba", "1a", 0, 0, 0], ["Ba", "4i", 0, 0.5, 0.2801], ["Bi", "1c", 0.5, 0.5, 0], ["Bi", "1d", 0.5, 0.5, 0.5], ["O", "2g", 0, 0, 0.2409]], "relaxed_in": "r²SCAN+rVV10", "before_relaxation": {"source": "a calculated one from the Alexandria database", "space_group": "P4/mmm", "cell": {"a": 5.457, "c": 10.77}, "sites": [["Ba", "1a", 0, 0, 0], ["Ba", "4i", 0, 0.5, 0.2813], ["Bi", "1c", 0.5, 0.5, 0], ["Bi", "1d", 0.5, 0.5, 0.5], ["O", "2g", 0, 0, 0.2418]]}}, "notes_on_the_results": {"notes": ["With a gap as narrow as this crystal's, r²SCAN+rVV10 can put the wrong valley lowest, as it does in Ge.", "The relaxed crystal is itself among the listed phases, one from Alexandria.", "No moments survive from a start with parallel spins.", "The band gap is direct, at Γ.", "With spin–orbit coupling any gap is at most 0.01 eV."]}, "run_times": {"relaxation_and_ground_state": ["The learned potential PET-MAD, first guess at the structure, which DFT may not use (9 atoms): 7 s on 4 vCPUs (AMD EPYC).", "Our DFT code, r²SCAN+rVV10 single point, 3 runs (9 atoms): from 10 s (75 k-points) to 20 s (36 k-points, spin-polarised) on 4 vCPUs (AMD EPYC), summing to 43 s.", "Our DFT code, r²SCAN+rVV10 relaxation (9 atoms, 64 k-points, 5 steps): 38 s on 4 vCPUs (AMD EPYC).", "Our DFT code, r²SCAN+rVV10 single point with band energies (9 atoms, 64 k-points, bands at 63 k-points): 8 s on 16 vCPUs (Intel Xeon).", "Our DFT code, r²SCAN+rVV10 single point with band energies (9 atoms, 64 k-points, bands at 3 k-points): 11 s on 4 vCPUs (AMD EPYC).", "Our DFT code, r²SCAN+rVV10+SOC single point with band energies (9 atoms, 75 k-points, bands at 9 k-points): 22 s on 16 vCPUs (AMD EPYC).", "Together these used 15 vCPU-minutes."]}}